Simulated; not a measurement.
{"formula": "Ti4Fe2Si5", "space_group": "Ibam", "property": "Bader charges", "method": {"name": "r²SCAN, with Bader's analysis of the density", "program": "our DFT code", "known_error": "In our tests on over 100 crystals, our DFT code's and VASP's mean charges of an element differed by 0.01 e in the median, and by about 0.3 e at most, in perchlorates, where our DFT code's match a calculation with all the electrons."}, "notes": ["Sites are numbered by element in the order of the structure's list, and are given only where an element's atoms differ by 0.05 e or more.", "A Bader charge is not an oxidation state: in a salt it's usually smaller, and in an alloy it also counts how the atoms share the space.", "Our own script averages the atoms' charges, and gives any maximum of the density on a bond between two like atoms of a non-metal or metalloid to those atoms.", "Electrons between the atoms, as in an electride, count as an atom's unless the density has a maximum there.", "The remaining notes are on the crystal's structure and ground state.", "r²SCAN puts the magnetic metals Cr, Fe and Co too low in energy beside many of their compounds, so one that has been made can seem unstable, most of all where that element is among its competing phases.", "r²SCAN can give a metal moments that are too large, or that the real one lacks, and can choose the wrong order."], "structure": {"cell": {"a": 7.738, "b": 15.907, "c": 4.881}, "sites": [["Ti", "8j", 0.1097, 0.1409, 0], ["Ti", "8j", 0.2451, 0.4366, 0], ["Fe", "8g", 0, 0.3078, 0.25], ["Si", "4a", 0, 0, 0.25], ["Si", "8j", 0.0827, 0.5687, 0], ["Si", "8j", 0.2007, 0.7831, 0]], "relaxed_in": "r²SCAN", "starting_structure": "a calculated one from the Alexandria database"}, "values": {"mean_charges_e": {"Ti": 1.22, "Fe": 0.02, "Si": -0.98}, "charges_of_unlike_sites_e": {"Ti1": 1.26, "Ti2": 1.19, "Si1": -1.42, "Si2": -0.79, "Si3": -0.96}, "mean_basin_volumes_Å3": {"Ti": 10.2, "Fe": 11.8, "Si": 17.1}}, "ground_state": {"method": "r²SCAN", "program": "our DFT code", "energy_above_hull_meV_per_atom": 44, "magnetic_order": "antiferromagnetic"}, "run_times": {"this_property": ["Our DFT code, r²SCAN single point with Bader charges (22 atoms, 320 k-points, spin-polarised): 1.7 min on 16 vCPUs (Intel Xeon)."]}}